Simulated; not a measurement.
{"material": "amorphous Hf₀.₉Mg₀.₁O₁.₉ on GaN", "family": "amorphous insulators on GaN and silicon carbide", "design": {"channel": "GaN", "host": "Hf", "guest": "Mg", "share": 0.1, "nitrogen": 0}, "what": "one cell of amorphous Hf₀.₉Mg₀.₁O₁.₉", "formula": "Hf32Mg4O68", "method": "Quenched from the melt with the learned potential PET-MAD, which also gave the vibrations, and relaxed with its cell in r²SCAN (our DFT code). The gap with vibrations is from one snapshot, so its difference from the gap at rest is noisy. A gap is at Γ. It passes over one filled level for every 20 anions, and up to as many empty ones that are spread over fewer than ten atoms. The optical permittivity is from r²SCAN in VASP.", "check_against_measurements": {"summary": "Barriers for holes were compared with 18 photoemission values from three groups, mostly of simple oxides on GaN. A change of insulator within one group's values was 0.63 eV off, against 1.03 eV for predicting no change, but among the metal oxides alone it was hardly better than predicting no change. Barriers for electrons failed the same check (1.6 eV off, no better than no change), and oxynitrides, the interface's own dipole and the other properties are unchecked.", "properties": {"barrier for holes": {"bar": "missed, with an error in a change of 0.63 eV, where 0.5 was allowed and predicting no change gives 1.03", "least_change_taken_as_resolved": "0.65 eV"}}, "failed": {"barrier for electrons": "an error in a change of 1.63 eV, against a bar of 0.50 and 1.60 for predicting no change"}}, "known_limit": "Against 12 measured cases on GaN and SiC, ten of this method's conduction edges were within about 0.8 eV, as often high as low. MgO's was about 3 eV too low, and that of an oxide of Al and Ti 1.5 eV too high. So a change in the barrier for electrons between insulators was no better than predicting none.", "caveats": ["By our own rule, a cell is partly crystallised if its cations' strongest Bragg peak is over half a perfect crystal's. Glassy ones have 0.15 to 0.4 of it, and some lie between.", "The hybrid's gaps of these glasses can miss those of real films by about 2 eV either way. Silica's is 9.9 eV against a measured 8.9 (Afanas'ev and Stesmans, 2000), and MgO's barriers on GaN are 2.3 eV for holes and 0.1 for electrons, against a measured 1.2 and 2.8 (Supardan and colleagues, 2019)."], "quench_ps": 13.8, "partly_crystallised": false, "density_g_cm3": 8.692, "optical_permittivity_zz": 4.144, "gap_ev": {"r2scan": 4.442, "hse06": 5.526, "dielectric_dependent_pbe0": 6.198, "dielectric_dependent_pbe0_with_vibrations": 6.083}, "cations": {"Hf": {"anions_around": 6.438, "median_bond_angstrom": 2.1}, "Mg": {"anions_around": 5.25, "median_bond_angstrom": 2.039}}, "largest_force_left_ev_angstrom": 0.029, "structure_from_learned_potential": {"lattice_angstrom": [[10.999, 0.0, 0.0], [0.0, 10.999, 0.0], [0.0, 0.0, 10.999]], "sites_fractional": [["O", 0.0999, 0.6214, 0.4806], ["O", 0.7735, 0.255, 0.6771], ["O", 0.0093, 0.3817, 0.6142], ["O", 0.7463, 0.4532, 0.8075], ["O", 0.4331, 0.4384, 0.4296], ["O", 0.7448, 0.1359, 0.1723], ["Mg", 0.2652, 0.7657, 0.103], ["Mg", 0.3329, 0.7863, 0.6481], ["Hf", 0.4793, 0.5076, 0.2313], ["O", 0.6338, 0.5641, 0.3224], ["Hf", 0.2498, 0.2787, 0.0873], ["O", 0.9621, 0.3215, 0.8378], ["O", 0.4454, 0.9545, 0.5366], ["Hf", 0.8249, 0.4404, 0.6311], ["Hf", 0.143, 0.8572, 0.8374], ["O", 0.6916, 0.921, 0.7963], ["Hf", 0.9829, 0.7802, 0.1249], ["O", 0.3954, 0.1804, 0.4793], ["O", 0.188, 0.1772, 0.6287], ["O", 0.489, 0.8132, 0.7271], ["Hf", 0.302, 0.2947, 0.3771], ["Hf", 0.6247, 0.867, 0.6164], ["Hf", 0.3606, 0.091, 0.641], ["O", 0.1902, 0.2248, 0.8744], ["O", 0.0522, 0.0194, 0.8655], ["O", 0.9638, 0.0951, 0.4429], ["Hf", 0.2914, 0.589, 0.4502], ["O", 0.0233, 0.9203, 0.2433], ["O", 0.4918, 0.5195, 0.8073], ["O", 0.1174, 0.8182, 0.0098], ["Hf", 0.6761, 0.2926, 0.1269], ["O", 0.1038, 0.1261, 0.1095], ["O", 0.9737, 0.8069, 0.7842], ["O", 0.6438, 0.4521, 0.5734], ["Mg", 0.1483, 0.5282, 0.1422], ["O", 0.725, 0.8661, 0.2804], ["Hf", 0.9449, 0.5071, 0.8915], ["O", 0.6122, 0.2545, 0.9455], ["O", 0.2534, 0.7149, 0.7966], ["Hf", 0.9481, 0.71, 0.5951], ["O", 0.379, 0.1526, 0.0289], ["O", 0.0096, 0.5949, 0.0463], ["O", 0.5704, 0.7308, 0.9573], ["Hf", 0.8085, 0.1502, 0.5281], ["Hf", 0.3979, 0.0099, 0.1413], ["Hf", 0.0256, 0.4357, 0.4324], ["Hf", 0.7742, 0.2727, 0.8558], ["O", 0.3949, 0.6558, 0.3043], ["O", 0.908, 0.0424, 0.6675], ["O", 0.5692, 0.9801, 0.0505], ["Hf", 0.6315, 0.5697, 0.9278], ["O", 0.3569, 0.8916, 0.9949], ["Hf", 0.4271, 0.8423, 0.3765], ["Hf", 0.0766, 0.0292, 0.586], ["O", 0.3892, 0.6122, 0.5939], ["O", 0.8465, 0.3363, 0.466], ["O", 0.5457, 0.3303, 0.253], ["O", 0.8641, 0.5605, 0.4893], ["O", 0.9212, 0.5769, 0.7247], ["O", 0.5046, 0.9918, 0.29], ["O", 0.1284, 0.7041, 0.2315], ["O", 0.8492, 0.1199, 0.9226], ["Hf", 0.4661, 0.4479, 0.6378], ["Hf", 0.142, 0.3366, 0.7313], ["O", 0.8022, 0.5982, 0.9819], ["O", 0.7712, 0.7613, 0.5891], ["O", 0.0111, 0.4818, 0.2593], ["O", 0.0931, 0.356, 0.0561], ["O", 0.1722, 0.9946, 0.4237], ["Hf", 0.0322, 0.181, 0.955], ["Mg", 0.5442, 0.0868, 0.4332], ["O", 0.2397, 0.9535, 0.6952], ["O", 0.582, 0.7758, 0.4528], ["O", 0.2789, 0.7788, 0.4691], ["O", 0.6807, 0.0201, 0.5437], ["O", 0.8438, 0.6764, 0.2161], ["O", 0.3076, 0.8802, 0.2342], ["Hf", 0.3, 0.5488, 0.871], ["O", 0.8564, 0.8909, 0.0277], ["O", 0.2925, 0.5999, 0.0447], ["Hf", 0.1042, 0.8123, 0.3834], ["O", 0.1251, 0.4943, 0.8467], ["Hf", 0.5107, 0.889, 0.8914], ["O", 0.287, 0.1548, 0.2437], ["O", 0.0696, 0.847, 0.5766], ["O", 0.4544, 0.2657, 0.6974], ["O", 0.7776, 0.3847, 0.2466], ["O", 0.2925, 0.4294, 0.7112], ["Hf", 0.8682, 0.9537, 0.8328], ["Hf", 0.7514, 0.7172, 0.3814], ["Hf", 0.4436, 0.236, 0.8795], ["Hf", 0.6708, 0.3874, 0.3989], ["O", 0.1102, 0.2678, 0.3553], ["Hf", 0.7263, 0.9639, 0.1371], ["O", 0.6628, 0.2111, 0.4269], ["O", 0.9259, 0.7771, 0.4161], ["O", 0.3537, 0.3755, 0.9608], ["O", 0.2092, 0.4238, 0.4727], ["O", 0.4478, 0.0604, 0.8041], ["Hf", 0.8684, 0.5132, 0.1523], ["O", 0.5821, 0.4844, 0.0781], ["Hf", 0.093, 0.0951, 0.2934], ["O", 0.8217, 0.3643, 0.0215], ["O", 0.3036, 0.4088, 0.2179]]}, "structure_after_r2scan": {"lattice_angstrom": [[10.668, 0.295, -0.008], [0.295, 11.161, 0.05], [-0.008, 0.05, 11.075]], "sites_fractional": [["O", 0.1069, 0.6169, 0.4823], ["O", 0.7935, 0.2601, 0.675], ["O", 0.0213, 0.3866, 0.6121], ["O", 0.7264, 0.4575, 0.7978], ["O", 0.4433, 0.4261, 0.4548], ["O", 0.742, 0.1281, 0.1854], ["Mg", 0.259, 0.7741, 0.1115], ["Mg", 0.3161, 0.7662, 0.6629], ["Hf", 0.4652, 0.5147, 0.2012], ["O", 0.6253, 0.5612, 0.3078], ["Hf", 0.2273, 0.2821, 0.0853], ["O", 0.9639, 0.3449, 0.8292], ["O", 0.4471, 0.9516, 0.5119], ["Hf", 0.8328, 0.4386, 0.6389], ["Hf", 0.1531, 0.8825, 0.8709], ["O", 0.6788, 0.9309, 0.7872], ["Hf", 0.9637, 0.7833, 0.1368], ["O", 0.3921, 0.1781, 0.489], ["O", 0.1716, 0.1599, 0.6378], ["O", 0.4789, 0.826, 0.7104], ["Hf", 0.3102, 0.2944, 0.3739], ["Hf", 0.6283, 0.871, 0.605], ["Hf", 0.3447, 0.0644, 0.6275], ["O", 0.1749, 0.2347, 0.8961], ["O", 0.0421, 0.039, 0.8792], ["O", 0.959, 0.0982, 0.4431], ["Hf", 0.2976, 0.5788, 0.4618], ["O", 0.0215, 0.9274, 0.2514], ["O", 0.4863, 0.5278, 0.8194], ["O", 0.1058, 0.8405, 0.0348], ["Hf", 0.6725, 0.2838, 0.1303], ["O", 0.0713, 0.166, 0.1207], ["O", 0.9922, 0.8235, 0.8005], ["O", 0.6499, 0.4635, 0.5699], ["Mg", 0.159, 0.5493, 0.1608], ["O", 0.7557, 0.838, 0.2486], ["Hf", 0.9921, 0.5242, 0.8888], ["O", 0.5862, 0.2499, 0.9703], ["O", 0.26, 0.7243, 0.8313], ["Hf", 0.9496, 0.7006, 0.5886], ["O", 0.3636, 0.1608, 0.0277], ["O", 0.0383, 0.6217, 0.0357], ["O", 0.5798, 0.7401, 0.9422], ["Hf", 0.8008, 0.1577, 0.528], ["Hf", 0.3946, 0.0143, 0.1311], ["Hf", 0.0266, 0.4282, 0.4315], ["Hf", 0.7255, 0.2809, 0.8444], ["O", 0.3927, 0.6478, 0.3125], ["O", 0.8958, 0.0374, 0.6649], ["O", 0.5593, 0.9856, 0.0307], ["Hf", 0.645, 0.5745, 0.9224], ["O", 0.3399, 0.9072, 0.9821], ["Hf", 0.43, 0.8322, 0.3727], ["Hf", 0.0645, 0.0166, 0.5892], ["O", 0.3649, 0.5879, 0.6251], ["O", 0.847, 0.3392, 0.4654], ["O", 0.5311, 0.3423, 0.2478], ["O", 0.8638, 0.5601, 0.4869], ["O", 0.9254, 0.5796, 0.7259], ["O", 0.5272, 0.9851, 0.2677], ["O", 0.1314, 0.7095, 0.237], ["O", 0.8239, 0.1289, 0.8988], ["Hf", 0.4832, 0.4346, 0.6494], ["Hf", 0.1461, 0.3208, 0.7324], ["O", 0.8236, 0.5599, 0.9782], ["O", 0.7773, 0.7642, 0.6125], ["O", 0.0295, 0.4777, 0.2611], ["O", 0.0588, 0.3925, 0.0422], ["O", 0.1757, 0.9913, 0.4298], ["Hf", 0.9911, 0.2038, 0.9571], ["Mg", 0.5451, 0.0844, 0.4197], ["O", 0.2287, 0.938, 0.6929], ["O", 0.6, 0.7744, 0.4386], ["O", 0.289, 0.7705, 0.4772], ["O", 0.6817, 0.0205, 0.5306], ["O", 0.853, 0.6395, 0.2011], ["O", 0.3154, 0.884, 0.2316], ["Hf", 0.3174, 0.5592, 0.8936], ["O", 0.8429, 0.8978, 0.0243], ["O", 0.3286, 0.6082, 0.0717], ["Hf", 0.1051, 0.814, 0.3849], ["O", 0.1649, 0.4926, 0.8155], ["Hf", 0.5092, 0.8934, 0.8756], ["O", 0.2843, 0.1525, 0.2404], ["O", 0.0587, 0.8402, 0.5681], ["O", 0.5601, 0.289, 0.7476], ["O", 0.78, 0.382, 0.2418], ["O", 0.3349, 0.3338, 0.7182], ["Hf", 0.8626, 0.9588, 0.8345], ["Hf", 0.7605, 0.6912, 0.356], ["Hf", 0.4221, 0.2445, 0.8711], ["Hf", 0.662, 0.3973, 0.3962], ["O", 0.1153, 0.2633, 0.3662], ["Hf", 0.7067, 0.9665, 0.1405], ["O", 0.6493, 0.2222, 0.4278], ["O", 0.9243, 0.7653, 0.4051], ["O", 0.3383, 0.3853, 0.9726], ["O", 0.2157, 0.4173, 0.474], ["O", 0.4289, 0.0772, 0.7856], ["Hf", 0.8943, 0.4727, 0.1364], ["O", 0.5878, 0.4901, 0.0652], ["Hf", 0.0885, 0.0961, 0.2993], ["O", 0.82, 0.3217, 0.0197], ["O", 0.2912, 0.4113, 0.2156]]}, "run_times": ["r²SCAN and HSE06 on the channel's crystal in our DFT code (4 atoms): 11 s on 16 vCPUs (Intel Xeon).", "melt, quench and vibrations of the glass with PET-MAD, 6 runs (104 atoms): 1,799 to 2,653 s each on 4 vCPUs (AMD EPYC).", "r²SCAN relaxation of the glass in our DFT code, 6 runs (104 atoms): 200 to 712 s each on 16 vCPUs (AMD EPYC).", "levels of the glass in our DFT code, once with HSE06 and twice with dielectric-dependent PBE0, 6 runs (104 atoms): 451 to 629 s each on 16 vCPUs (AMD EPYC).", "melt and quench of the insulator on the channel with PET-MAD, 10 runs (284 atoms): 1,389 to 2,737 s each on 16 vCPUs (AMD EPYC).", "r²SCAN relaxation of the stack in our DFT code, 10 runs (374 atoms): 408 to 1,107 s each on 16 vCPUs (AMD EPYC, Intel Xeon)."]}